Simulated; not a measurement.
{"formula": "AgIn2SbTe2", "space_group": "Cmc2_1", "property": "Seebeck coefficient against doping and temperature", "of": {"carriers": "holes"}, "method": {"name": "Boltzmann equation at a constant relaxation time, on HSE06's bands with spin–orbit coupling, as our own script fitted them to its levels and r²SCAN's", "program": "The DFT code and BoltzTraP2 26.3.1", "known_error": "In our tests on 16 doped crystals with gaps under 1 eV in r²SCAN, it missed 66 measured coefficients by 20 μV/K in the median, and nine in ten by under 70."}, "notes": ["BoltzTraP2 interpolated the bands from 243 k-points that symmetry leaves distinct, and misses further points near the edges by about 2 meV.", "The undoped values hang on the gap, and the coefficient above all on the assumption that electrons and holes have the same relaxation time. At 300 K they hold only for a perfect crystal, since a real one's defects can outnumber so few carriers.", "Each mass is that of one parabolic band with as many holes and the same conductivity or Seebeck coefficient. Those are of the holes alone, and count the undoped crystal's own among them.", "While one sign of carrier conducts, the coefficient depends on how the relaxation time changes with energy, and not on its length. The second set of values has scattering in proportion to the density of states, which in doped crystals missed measurements by more, nearly always falling short, and sometimes had the wrong sign.", "The highest power factor is sought among the dopings of 10¹⁷ to 10²¹ per cm³ that give the coefficient the carriers' own sign, and leave the Fermi level within 0.5 eV of the gap.", "Doping only moves the Fermi level in the static crystal's bands, which is crude at 10²¹ per cm³. Phonon drag and polarons are left out, and whether the crystal can be so doped or so heated isn't calculated.", "The remaining notes are on the crystal's structure and ground state.", "r²SCAN+rVV10 puts Cu's and Ag's filled d levels too high, so such a compound's gap is typically 0.6 to 1.1 eV too narrow, and can close."], "caution": "Some of these results are doubtful; see the notes after them.", "values": {"net_doping_per_cm3": [1e+18, 1e+19, 1e+20, 1e+21], "seebeck_coefficient_microvolt_per_K": {"300 K": [404, 219, 97, 21], "600 K": [233, 334, 168, 47], "900 K": [-118, 246, 217, 74]}, "seebeck_coefficient_with_scattering_by_density_of_states_microvolt_per_K": {"300 K": [323, 136, 16, -11], "600 K": [-326, 147, 78, 6], "900 K": [-207, -239, 77, 25]}, "seebeck_coefficient_by_axis_microvolt_per_K": {"a": {"300 K": [402, 214, 67, 55], "600 K": [-220, 280, 138, 97], "900 K": [-277, -132, 200, 141]}, "b": {"300 K": [405, 223, 100, 8], "600 K": [172, 333, 166, 24], "900 K": [-168, 195, 208, 54]}, "c": {"300 K": [403, 219, 98, 24], "600 K": [305, 336, 170, 52], "900 K": [-47, 294, 220, 77]}}, "conductivity_over_relaxation_time_1e18_per_ohm_m_s": {"300 K": [0.097, 0.88, 5.7, 26], "600 K": [0.091, 0.58, 4.7, 24], "900 K": [0.5, 0.55, 3.8, 23]}, "conductivity_over_relaxation_time_by_axis_1e18_per_ohm_m_s": {"a": {"300 K": [0.0088, 0.081, 0.48, 1.7], "600 K": [0.02, 0.047, 0.33, 1.7], "900 K": [0.23, 0.093, 0.27, 1.8]}, "b": {"300 K": [0.065, 0.59, 4.0, 17], "600 K": [0.068, 0.39, 3.2, 15], "900 K": [0.44, 0.4, 2.6, 14]}, "c": {"300 K": [0.22, 2.0, 13, 59], "600 K": [0.18, 1.3, 10, 57], "900 K": [0.83, 1.2, 8.7, 54]}}, "undoped_seebeck_coefficient_microvolt_per_K": {"300 K": -334, "600 K": -203, "900 K": -158}, "undoped_seebeck_coefficient_with_scattering_by_density_of_states_microvolt_per_K": {"300 K": -590, "600 K": -288, "900 K": -191}, "undoped_seebeck_coefficient_by_axis_microvolt_per_K": {"a": {"300 K": -593, "600 K": -336, "900 K": -269}, "b": {"300 K": -396, "600 K": -241, "900 K": -197}, "c": {"300 K": -240, "600 K": -144, "900 K": -102}}, "undoped_conductivity_over_relaxation_time_1e18_per_ohm_m_s": {"300 K": 0.0014, "600 K": 0.11, "900 K": 0.57}, "undoped_conductivity_over_relaxation_time_by_axis_1e18_per_ohm_m_s": {"a": {"300 K": 0.00062, "600 K": 0.054, "900 K": 0.29}, "b": {"300 K": 0.0011, "600 K": 0.097, "900 K": 0.52}, "c": {"300 K": 0.0025, "600 K": 0.18, "900 K": 0.92}}, "undoped_carriers_of_each_sign_per_cm3": {"300 K": 3000000000000000.0, "600 K": 2.9e+17, "900 K": 2e+18}, "fermi_level_below_the_valence_band_top_eV": {"300 K": [-0.06, 0.01, 0.1, 0.33], "600 K": [-0.19, -0.07, 0.07, 0.32], "900 K": [-0.29, -0.18, 0.01, 0.3]}, "conductivity_mass_in_electron_masses": {"300 K": [0.29, 0.32, 0.5, 1.1], "600 K": [0.48, 0.49, 0.6, 1.2], "900 K": [0.65, 0.66, 0.73, 1.2]}, "seebeck_mass_in_electron_masses": {"300 K": [0.5, 0.53, 0.75, 0.7], "600 K": [0.68, 0.7, 0.78, 0.79], "900 K": [0.78, 0.78, 0.81, 0.85]}, "highest_power_factor_over_relaxation_time_1e10_W_per_m_K2_s": {"300 K": 5.4, "600 K": 13, "900 K": 20}, "doping_at_that_power_factor_per_cm3": {"300 K": 7e+19, "600 K": 1e+20, "900 K": 2e+20}, "seebeck_coefficient_at_that_power_factor_microvolt_per_K": {"300 K": 110, "600 K": 151, "900 K": 163}, "gap_of_these_bands_eV": 0.35}, "structure": {"cell": {"a": 13.727, "b": 7.895, "c": 7.571}, "sites": [["Ag", "4a", 0, 0.1789, 0], ["In", "8b", 0.154, 0.3202, 0.4859], ["Sb", "4a", 0, 0.1376, 0.3532], ["Te", "8b", 0.168, 0.3369, 0.8666]], "relaxed_in": "r²SCAN+rVV10", "starting_structure": "a calculated one from the Alexandria database"}, "ground_state": {"method": "r²SCAN+rVV10", "program": "dft", "energy_above_hull_meV_per_atom": 85, "magnetic_order": "none"}, "notes_on_the_results": {"notes": ["The bands are r²SCAN's, corrected by a fit to HSE06's own levels at 38 k-points. Near the edges the fit misses a point that is left out of it by about 5 meV, on average.", "The bands have a gap of 0.35 eV, against a gap of 0.19 eV in r²SCAN with spin–orbit coupling.", "Within 0.3 eV of their top, the valence bands have maxima at a point near k = (0.03, 0.07, 0) (one valley, in one spin–orbit branch), at a point near k = (0.27, 0, 0) (2 valleys, in one spin–orbit branch, 0.06 eV lower) and at Γ (one valley, 0.23 eV lower). Here k is in the reciprocal axes of the conventional cell. Valleys with a barrier of under 15 meV between them count as one. Where the coupling parts the spins, a valley that is named for a point may lie beside it.", "The undoped crystal's own electrons and holes change the coefficient by 10 μV/K or more up to 10¹⁸ per cm³ at 600 K and up to 10¹⁹ at 900 K, and the second set's often at heavier doping and lower temperature too. Those values, of which some even have their sign reversed, hang on the gap, and on giving electrons and holes the same relaxation time.", "The values without an axis are for grains of all orientations side by side. It can conduct under 5% as well along a as it does at best, so the coefficient there is of little use, and a few carriers of the other sign can set it."]}, "run_times": {"this_property": ["r²SCAN single point, 2 runs (12 atoms): 17 s (3×3×3 k-mesh) and 32 s (96 k-points) on 4 vCPUs (AMD EPYC).", "r²SCAN single point with band energies (12 atoms, 72 k-points, bands at 76 k-points): 24 s on 16 vCPUs (AMD EPYC).", "r²SCAN single point with band energies, 5 runs (12 atoms, 72 k-points): from 34 s (bands at 7 k-points) to 37 s (bands at 10 k-points) on 4 vCPUs (AMD EPYC), summing to 2.9 min.", "r²SCAN+SOC single point with band energies, 9 runs (12 atoms, 48 k-points): from 22 s (bands at 4 k-points) to 2.5 min (bands at 44 k-points) on 16 vCPUs, summing to 10 min.", "Gaussian-process model of a hybrid's correction to the bands, 3 runs: 1 to 2 s each on 4 vCPUs (AMD EPYC), summing to 5 s.", "HSE06+SOC single point with band energies, 5 runs (12 atoms, 3×3×3 k-mesh, bands at 6 k-points, light settings): 3.9 to 6.0 min each on 32 vCPUs (Intel Xeon), summing to 25 min.", "BoltzTraP2, band interpolation and Boltzmann transport (12 atoms, 16 bands, 243 irreducible k-points): 6 s on 4 vCPUs (AMD EPYC).", "BoltzTraP2, band interpolation and search for valleys (12 atoms, 16 bands, 243 irreducible k-points): 5 s on 4 vCPUs (AMD EPYC).", "Together these used 17 vCPU-hours."]}}